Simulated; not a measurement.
{"formula": "FeAlB", "space_group": "Pmma", "property": "electric field gradients and quadrupole couplings", "method": {"name": "r²SCAN", "program": "dft", "known_error": "In our tests on 74 crystals, none a known magnet or with a U, 83 quadrupole couplings lay typically 10% from the measured ones, but small ones can be far off, and in four salts with nearly degenerate d orbitals Fe's Mössbauer splittings were mostly 1.6 to 3 times too large."}, "notes": ["The gradients are for atoms at rest. Vzz is the tensor's principal value of largest size. A coupling is the size of eQVzz/h, for the isotope's tabulated quadrupole moment Q (Stone, IAEA, INDC(NDS)-0833, 2021). A site's number counts its element's sites in the structure's order.", "The gradients are those of the magnetic state, whose order, uneven filling of the orbitals or slight distortion can give a site a gradient or an asymmetry that the structure's symmetry forbids. Where it makes a site's atoms differ, the largest is given. An NQR line leaves out the hyperfine field of that order, which would split it.", "The remaining notes are on the crystal's structure and ground state.", "r²SCAN puts the magnetic metals Cr, Fe and Co too low in energy beside many of their compounds, so one that has been made can seem unstable, most of all where that element is among its competing phases.", "r²SCAN can give a metal moments that are too large, or that the real one lacks, and can choose the wrong order."], "caution": "Some of these results are doubtful; see the notes after them.", "values": {"sites": {"Fe1": {"Vzz_1e21_V_per_m2": 5.42, "asymmetry": 0.41}, "Fe2": {"Vzz_1e21_V_per_m2": -3.38, "asymmetry": 0.79}, "Al1": {"Vzz_1e21_V_per_m2": -1.99, "asymmetry": 0.92, "Vzz_axis": "along c (towards a neighbouring B)", "isotope": "27Al", "quadrupole_coupling_size_MHz": 7.06, "highest_NQR_line_MHz": 1.89}, "Al2": {"Vzz_1e21_V_per_m2": 0.68, "asymmetry": 0.97, "isotope": "27Al", "quadrupole_coupling_size_MHz": 2.4, "highest_NQR_line_MHz": 0.638}, "B1": {"Vzz_1e21_V_per_m2": -0.66, "asymmetry": 0.05, "isotope": "11B", "quadrupole_coupling_size_MHz": 0.646, "highest_NQR_line_MHz": 0.323}, "B2": {"Vzz_1e21_V_per_m2": 1.01, "asymmetry": 0.59, "isotope": "11B", "quadrupole_coupling_size_MHz": 0.987, "highest_NQR_line_MHz": 0.521}}}, "structure": {"cell": {"a": 9.947, "b": 3.045, "c": 5.765}, "sites": [["Fe", "2e", 0.25, 0, 0.184], ["Fe", "4i", 0.1201, 0, 0.5727], ["Al", "2f", 0.25, 0.5, 0.8455], ["Al", "4j", 0.0522, 0.5, 0.2408], ["B", "2f", 0.25, 0.5, 0.4432], ["B", "4i", 0.0814, 0, 0.9455]], "relaxed_in": "r²SCAN", "starting_structure": "a calculated one from the Alexandria database"}, "ground_state": {"method": "r²SCAN", "program": "dft", "energy_above_hull_meV_per_atom": 135, "magnetic_order": "ferrimagnetic"}, "notes_on_the_results": {"notes": ["By Löwdin's projections, Al1's p orbital along the axis of Vzz holds 0.77 electrons, and the two across it 0.63 each on average; Al2's p orbital along the axis of Vzz holds 0.65 electrons, and the two across it 0.70 each on average. These counts move charge from anions to cations, so they compare only between sites with like neighbours, and to about 0.03 electron. In our tests an imbalance of under 0.2 electron followed the gradient poorly.", "At Fe1, Fe2, B1 and B2, a coarser mesh of k-points may change the gradient by up to a quarter, or by 0.04 × 10²¹ V/m² where it is small.", "Where the asymmetry is near 1, Vzz's sign and axis say little."]}, "run_times": {"this_property": ["r²SCAN single point with electric field gradients, 2 runs (18 atoms, spin-polarised): 34 s (504 k-points) and 79 s (1,120 k-points) on 16 vCPUs (AMD EPYC).", "r²SCAN single point (18 atoms, 504 k-points, spin-polarised): 52 s on 16 vCPUs (AMD EPYC).", "Together these used 44 vCPU-minutes."]}}